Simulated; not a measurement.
{"fragment": "CH3F", "formula": "CH3F", "face": "Ir(100)", "about": "Part of a network of reactions for the thermal atomic layer deposition of Ir on itself. The slab was cut from the crystal at rev-vdW-DF2's lattice (a = 3.859 Å), and is 7.7 Å thick, with its lowest 60% of atoms held. In rev-vdW-DF2 its surface energy is 22% above that of the lowest face that was tried, (111). In rev-vdW-DF2's tests of this slab with Cl, CO and an adatom, a finer k-mesh than the energies' moved an energy of adsorption by up to 0.009 eV (0.5%), a wider cell (where the site was the same) by 0.02 eV (0.9%), and more held layers by 0.06 eV (3.3%), where the percentages are of those energies' mean size. This face is as it was cut. A real clean Ir(100) takes on a denser, nearly hexagonal top layer, which many adsorbates undo, and which wasn't calculated.", "method": "Plane-wave PAW DFT. rev-vdW-DF2 made the structures and vibrations, from starts that learned potentials proposed, and r²SCAN+rVV10, optB88-vdW and RPBE are single points on those structures. optB88-vdW is close kin to rev-vdW-DF2, so their agreement shows little, and RPBE has no dispersion, so it binds large fragments too weakly. A star marks what is adsorbed. Each fragment is alone in its cell on a clean face, where a film that grows is crowded and rough. Energies are electronic, with no zero-point energy unless they say so. The slab is Ir80, with its lowest 48 atoms held, in a cell of 1.19 nm² by 25 Å, with a dipole correction. Its k-mesh is 2×2 shifted for structures and 3×3 shifted for energies, which are extrapolated from a Gaussian smearing of 0.2 eV. Each energy had a search for lower electronic states. rev-vdW-DF2's also tested for a magnet, and the other methods have spin only where it found one. Free molecules and solids were relaxed in rev-vdW-DF2 too, in cells and meshes of their own, and each method has one cutoff for them and the slab. Atoms count as bonded within 1.22 times the sum of their covalent radii plus 0.1 Å, and hollows of different stacking aren't told apart. Wavenumbers are with the slab held still, so by the reduced mass the stretch of a bond to one of its atoms is too low, by up to about half where that atom is much the lighter.", "search": "The learned potential PET-MAD relaxed 40 starts, which were made by docking it at random sites. It then tried 16 changes to the lowest. Another learned potential relaxed 96 more starts. DFT relaxed 5 of the proposed structures.", "known_errors": ["Against 9 binding energies of H, O and small molecules on Ru, Rh and Ir, derived from measurements, the mean absolute error was 0.33 eV (29% of the mean size) in rev-vdW-DF2, 0.49 (43%) in r²SCAN+rVV10, 0.33 (29%) in optB88-vdW and 0.29 (25%) in RPBE. In rev-vdW-DF2, all of them were too strong. RPBE's error is mostly that of NH₃ and two alkanes, which it binds too weakly or not at all. In rev-vdW-DF2, 7 differences between them of over 0.2 eV (0.61 on average) were 25% off, and 100% had the right sign. So rev-vdW-DF2 missed our pass mark (0.2 eV and 25%, with differences under 50% off and 85% right in sign). Trends between faces are barely tested. No measured case had a halogen, a precursor or a large ligand, or was on Mo or a compound.", "A random 75 early fragments were searched again, about three times as hard and from another seed. In rev-vdW-DF2 that found a state over 0.1 eV lower (3% of a mean formation energy) in 6 of them, by at most 0.8 eV. The larger ones among them had had about 50 to 65 starts on PET-MAD, where later ones have 112."], "adsorption_energy_eV": {"reaction": "CH3F(g) → CH3F*", "rev-vdW-DF2": -0.23, "r²SCAN+rVV10": -0.34, "optB88-vdW": -0.29, "RPBE": 0.13, "range": "0.47 eV, 190% of their mean size (0.11 eV without RPBE)", "signs": "differ, but only by RPBE's"}, "formation_energy_eV": {"reaction": "CH4(g) + HF(g) → CH3F* + H2(g)", "rev-vdW-DF2": 0.88, "r²SCAN+rVV10": 0.86, "optB88-vdW": 0.79, "RPBE": 1.34, "range": "0.55 eV, 57% of their mean size (0.09 eV without RPBE)", "signs": "agree"}, "desorption": {"about": "Whole, by detailed balance with an ideal gas, assuming that every collision sticks with no barrier, on 15 sites a nm². It may react sooner. The adsorbate's atoms vibrate harmonically on a rigid slab, with imaginary modes and those under 50 cm⁻¹ raised to that, which understates the entropy of what is loosely bound.", "°C": [200, 300, 400], "rev-vdW-DF2_zero_point_change_on_adsorbing_eV": 0.02, "free_energy_of_adsorption_at_10_Pa_eV": {"rev-vdW-DF2": [0.76, 0.95, 1.13], "r²SCAN+rVV10": [0.64, 0.83, 1.02], "optB88-vdW": [0.7, 0.89, 1.08]}, "log10_rate_constant_per_s": {"rev-vdW-DF2": [12.2, 12.4, 12.6], "r²SCAN+rVV10": [11.0, 11.4, 11.7], "optB88-vdW": [11.6, 11.9, 12.2], "range": [1.2, 1.0, 0.9]}, "unbound_at_this_structure_or_too_weakly_bound_for_a_rate_in": ["RPBE"]}, "in_rev-vdW-DF2": {"bonded": "no bond to the slab", "bonds_to_the_slab_Å": "none, and the nearest contact is 2.69 Å", "own_bonds_Å": {"C1–H2": 1.1, "C1–H3": 1.1, "C1–H4": 1.1, "C1–F5": 1.42}, "bader_charge_e": -0.01, "bader_charges_e": {"C1": 0.51, "H2": 0.04, "H3": 0.04, "H4": 0.04, "F5": -0.64}, "work_function_eV": {"clean": 5.81, "with_it": 5.34}, "largest_move_of_a_slab_atom_Å": 0.02, "wavenumbers_cm-1": "16i 39 43 75 92 126 951 1142 1143 1415 1427 1428 2937 3024 3049", "structure_Å": "C1 0.00 0.00 3.39; H2 0.89 0.51 2.99; H3 -0.13 0.21 4.46; H4 0.05 -1.08 3.20; F5 -1.13 0.51 2.72"}, "run_times": ["a search for a fragment's poses with the learned potential PET-MAD (85 atoms): 222 s on 16 vCPUs (Intel Xeon).", "relaxations with a learned potential, and not DFT (85 atoms): 10 s on one shared H100.", "rev-vdW-DF2 relaxation of a slab, 6 runs (80 to 85 atoms): 58 to 773 s each on 16 vCPUs (AMD EPYC, Intel Xeon).", "rev-vdW-DF2 single point on a slab, with a search for lower electronic states, 3 runs (80 to 85 atoms): 29 to 641 s each on 16 vCPUs (AMD EPYC).", "r²SCAN+rVV10 single point on a slab, with a search for lower electronic states, 2 runs (80 to 85 atoms): 193 to 389 s each on 16 vCPUs (AMD EPYC, Intel Xeon).", "optB88-vdW single point on a slab, with a search for lower electronic states, 2 runs (80 to 85 atoms): 49 to 61 s each on 16 vCPUs (AMD EPYC).", "RPBE single point on a slab, with a search for lower electronic states, 2 runs (80 to 85 atoms): 56 to 65 s each on 16 vCPUs (AMD EPYC).", "rev-vdW-DF2 force constants of an adsorbate by finite differences in the DFT code (85 atoms): 1,198 s on 16 vCPUs (Intel Xeon)."]}